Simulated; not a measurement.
{"formula": "Cs2B12Br12", "space_group": "R-3", "property": "dielectric response", "method": {"name": "r²SCAN perturbation theory for the field, and r²SCAN+rVV10 finite displacements for the vibrations, at 0 K", "program": "dft", "known_error": "In our tests against measurements, in r²SCAN, electronic permittivities of main-group and closed-shell compounds were typically 4% too high (65 crystals), and static ones under 20 were 4% off (85, mostly measured at room temperature)."}, "notes": ["The indices and the reflectance, at normal incidence, hold well below the gap and above the vibrations, and the polarisability is by Clausius and Mossotti's relation. A single permittivity is a mean over directions, and the single index and the reflectance follow from the mean electronic permittivity. The principal indices are listed lowest first, and the birefringence is their spread.", "Tensors have x along a and y in the plane of a and b, and a Born tensor is that of the atom at its site's listed position, with a row for each direction of the field. An element's sites are numbered in the structure's order.", "The listed frequencies are harmonic, at Γ and transverse, with each degenerate set given once. Stability away from Γ wasn't calculated.", "The remaining notes are on the crystal's structure and ground state.", "The gap in r²SCAN+rVV10 is typically 20 to 30% too narrow, by our tests."], "caution": "The crystal's structure or ground state is in some doubt; see the notes after the results.", "values": {"static_permittivity": 4.21, "electronic_permittivity": 3.18, "ionic_permittivity": 1.03, "refractive_index": 1.78, "principal_refractive_indices": [1.768, 1.792, 1.792], "birefringence": 0.024, "reflectance_below_the_gap": 0.079, "electronic_polarisability_Å3_per_formula_unit": 62.2, "static_permittivity_tensor": [[4.45, 0, 0], [0, 4.45, 0], [0, 0, 3.74]], "electronic_permittivity_tensor": [[3.21, 0, 0], [0, 3.21, 0], [0, 0, 3.13]], "born_charges_e": [{"site": "Cs", "mean": 1.38, "tensor": [[1.53, -0.02, 0], [0.02, 1.53, 0], [0, 0, 1.09]]}, {"site": "B1", "mean": 0.32, "tensor": [[-0.12, -0.15, -0.2], [-0.16, 0.34, 0.69], [-0.2, 0.67, 0.74]]}, {"site": "B2", "mean": 0.31, "tensor": [[-0.07, -0.37, 0.1], [-0.37, 1.12, -0.33], [0.07, -0.27, -0.11]]}, {"site": "Br1", "mean": -0.55, "tensor": [[-1.02, 0.22, 0.15], [0.22, -0.38, 0.08], [0.16, 0.07, -0.26]]}, {"site": "Br2", "mean": -0.54, "tensor": [[-0.17, 0.06, 0.08], [0.05, -0.72, -0.43], [0.07, -0.48, -0.73]]}], "infrared_active_frequencies_cm-1": [51, 53, 72, 77, 86, 86, 97, 97, 111, 117, 208, 208, 438, 443, 578, 583, 586, 771, 791, 797, 885, 885, 982, 986], "permittivity_that_each_adds": [0.66, 0.15, 0.03, 0.0, 0.02, 0.0, 0.01, 0.03, 0.02, 0.01, 0.0, 0.0, 0.03, 0.01, 0.0, 0.0, 0.0, 0.0, 0.0, 0.0, 0.0, 0.0, 0.02, 0.03], "other_optical_frequencies_cm-1": [35, 38, 48, 64, 84, 84, 90, 92, 101, 104, 192, 193, 197, 198, 394, 395, 675, 678, 694, 728, 739, 749, 939, 944, 950, 983], "highest_polar_longitudinal_frequency_cm-1": 994}, "structure": {"cell": {"a": 9.692, "c": 22.822}, "sites": [["Cs", "6c", 0, 0, 0.088], ["B", "18f", 0.0283, 0.1178, 0.5591], ["B", "18f", 0.0456, 0.1895, 0.4858], ["Br", "18f", 0.0245, 0.7635, 0.2018], ["Br", "18f", 0.0556, 0.2505, 0.6275]], "relaxed_in": "r²SCAN+rVV10", "starting_structure": "a calculated one from the Materials Cloud three-dimensional crystals database, as copied in the data set Massive Atomic Diversity"}, "ground_state": {"method": "r²SCAN+rVV10", "program": "dft", "energy_above_hull_meV_per_atom": 13, "magnetic_order": "none"}, "notes_on_the_results": {"notes": ["Of the 1.03 that the ions add to the mean permittivity, 0.66 comes from the vibration at 51 cm⁻¹ (kinetic energy 67% Cs and 31% Br) and 0.15 from that at 53 cm⁻¹ (66% Cs and 30% Br). The polar vibrations' mean frequency, weighted by what each adds and taken over inverse squares, is 56 cm⁻¹.", "The lowest optical vibration's kinetic energy is 90% Br, and the highest one's 99% B.", "The structure's symmetry forbids piezoelectricity.", "The remaining notes are on the crystal's structure and ground state.", "The crystal lies 13 meV per atom above another structure of this formula, one from the Materials Project in space group R-3 too but with its atoms arranged differently."]}, "run_times": {"this_property": ["r²SCAN+rVV10 finite-difference Γ-point phonons with their ground state (26 atoms, 16 k-points): 3.6 min on 16 vCPUs (Intel Xeon).", "r²SCAN DFPT permittivity and Born charges with their ground state (26 atoms, 16 k-points, further k-points of its own for the field's response): 28 s on 16 vCPUs (Intel Xeon).", "Together these used 66 vCPU-minutes."]}}